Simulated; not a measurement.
{"formula": "CsCrP2Se3S4", "space_group": "C2", "property": "relaxed structure and formation energy", "method": {"name": "r²SCAN+rVV10", "program": "dft"}, "notes": ["The hull is built from a list of measured and predicted phases of these elements, in the same method. Most of those were relaxed by a learned potential and then loosely by DFT, which in a few left the potential's cell as it was.", "In our tests the cohesive energies of 22 transition metals missed by 0.4 eV per atom on average, and a compound carries its elements' errors in proportion.", "A label such as Se1 counts that element's sites, in the structure's order.", "The formation energy is relative to bcc Cs, antiferromagnetic bcc Cr, black P (measured enthalpies usually start from red P or else from white P, which lies higher), trigonal Se and orthorhombic S₈.", "Our list of phases has no other structure of this formula, so none was compared.", "Its gap is called direct or indirect in the zone of the magnetic cell, which is twice as large as the crystal's primitive cell and folds its bands.", "Without a U, the gap in r²SCAN+rVV10 of a compound with moments on an open d shell can be several times too narrow.", "r²SCAN+rVV10 can choose the wrong magnetic order, or give one to a crystal that really has none."], "structure": {"cell": {"a": 8.902, "b": 9.66, "c": 6.872, "beta": 96.84}, "sites": [["Cs", "2a", 0, 0, 0], ["Cr", "2b", 0, 0.6115, 0.5], ["P", "4c", 0.2038, 0.2668, 0.5774], ["Se", "2b", 0, 0.1231, 0.5], ["Se", "4c", 0.1535, 0.6381, 0.2134], ["S", "4c", 0.1432, 0.4418, 0.7074], ["S", "4c", 0.1764, 0.783, 0.6541]], "relaxed_in": "r²SCAN+rVV10", "before_relaxation": {"source": "a calculated one from the Open Quantum Materials Database", "space_group": "C2", "cell": {"a": 8.978, "b": 9.803, "c": 7.241, "beta": 97.09}, "sites": [["Cs", "2a", 0, 0, 0], ["Cr", "2b", 0, 0.5964, 0.5], ["P", "4c", 0.206, 0.255, 0.5732], ["Se", "2b", 0, 0.1133, 0.5], ["Se", "4c", 0.15, 0.6263, 0.2265], ["S", "4c", 0.1486, 0.4309, 0.6944], ["S", "4c", 0.1723, 0.766, 0.6456]]}}, "values": {"formation_energy_eV_per_atom": -0.661, "energy_above_hull_meV_per_atom": 1, "cohesive_energy_eV_per_atom": 3.57, "band_gap_eV": 1.93, "gap_is_direct": false, "least_direct_gap_eV": 2.0, "density_g_per_cm3": 3.46, "volume_Å3_per_atom": 26.67, "magnetic_order": "antiferromagnetic", "kind_of_order_is_decided_in_this_method": true, "net_moment_μB_per_formula_unit": 0.0, "dimensions_of_bonding": 3, "is_polar": true, "nearest_neighbours_Å": {"P–S": 2.02, "P–Se": 2.19, "Cr–S": 2.43, "Cs–S": 3.6}, "neighbours": {"Cs": "4 S (2 at 3.60 and 2 at 3.66 Å) and 6 Se (2 at 3.64, 2 at 3.81 and 2 at 3.97 Å)", "Cr": "4 S (2 at 2.43 and 2 at 2.44 Å) and 2 Se at 2.54 Å [CrS₄Se₂ octahedron, angles 84 to 103°]", "P": "2 S at 2.02 Å and 2 Se at 2.19 and 2.30 Å", "Se1": "2 P at 2.30 Å (106° apart) and 2 Cs at 3.64 Å", "Se2": "1 P at 2.19 Å, 1 Cr at 2.54 Å (P–Se–Cr 83°) and 2 Cs at 3.81 and 3.97 Å", "S1 and S2": "1 P at 2.02 Å, 1 Cr at 2.43 to 2.44 Å (P–S–Cr 89 to 117°) and 1 Cs at 3.60 to 3.66 Å"}, "shortest_distances_of_other_pairs_Å": {"Cs–P": 4.32}, "lowest_mixture_of_other_formulas": [{"formula": "CsCrP2S7", "space_group": "C2", "share_of_atoms": 0.571, "formation_energy_eV_per_atom": -0.748, "structure_is_from": "the Materials Project"}, {"formula": "CsCrP2Se7", "space_group": "C2", "share_of_atoms": 0.429, "formation_energy_eV_per_atom": -0.546, "structure_is_from": "OQMD"}], "energy_above_that_mixture_meV_per_atom": 1}, "notes_on_the_results": {"notes": ["DFT reaches this structure both by itself and after a learned potential has taken the relaxation's first steps. No distortion of lower symmetry was looked for, except any that an order of spins or orbitals brings, so the crystal may be unstable against one.", "Through its 2 Se and 4 S, Cr shares edges with 2 P, and corners with 2 P. Through its 2 Se and 2 S, P shares an edge with 1 Cr, and corners with 1 Cr and 1 P (P–Se–P 106°). That count leaves out Cs."], "on_the_method": {"known_error": "On compounds with a large volume per atom in our tests, it missed measured formation enthalpies by 0.06 eV per atom and volumes by 1.7% on average. Its competing phases and elements may have used any of our builds. Put on one zero, their energies agreed within 0.13 meV per atom in nine of ten, but about one magnetic run in fifty ended in another state."}}, "run_times": {"relaxation_and_ground_state": ["The learned potential PET-OMat, first guess at the structure, which DFT may not use (11 atoms): 10 s on 4 vCPUs (AMD EPYC).", "r²SCAN+rVV10 single point, 7 runs (11 atoms): from 13 s (32 k-points, spin-polarised) to 34 s (48 k-points, spin-polarised, light settings) on 4 vCPUs, summing to 2.6 min.", "r²SCAN+rVV10 single point, 8 runs (spin-polarised): from 6 s (22 atoms, 24 k-points, light settings) to 27 s (22 atoms, 72 k-points) on 16 vCPUs, summing to 97 s.", "r²SCAN+rVV10 relaxation, 3 runs (11 atoms, spin-polarised): from 7 s (36 k-points, 2 steps) to 16 s (32 k-points, 7 steps) on 16 vCPUs, summing to 37 s.", "r²SCAN+rVV10 single point with band energies, 2 runs (22 atoms, 72 k-points, spin-polarised): 46 s (bands at 31 k-points) and 88 s (bands at 69 k-points) on 16 vCPUs (Intel Xeon).", "Together these used 82 vCPU-minutes."]}}